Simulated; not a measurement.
{"formula": "MnSi", "space_group": "P2_13", "property": "surface energy and work function", "of": {"face": "(1 1 1)", "terminations": ["Mn, with 3 Si at 0.69 Å beneath it as cut", "Si, with 3 Mn at 0.86 Å beneath it as cut"]}, "method": {"name": "r²SCAN on a slab", "program": "dft", "known_error": "In our r²SCAN tests on four faces of Fe and Ni, work functions were 0.25 to 1.0 eV too low, and Fe's mean surface energy matched measurement; other magnets' are untested."}, "notes": ["The slab was started in the crystal's magnetic order, and no other was tried at the face.", "The surface stress is rough: in our test on one face of a metal, it went from 0.8 to 1.9 N/m with the mesh and the thickness.", "The moments are sizes, for each element's outermost atoms, however deep those lie. Each is within a sphere whose radius is about 0.4 of its atom's shortest bond, so a change in that bond at the face changes the value by that alone.", "The cut breaks 33.4 Mn–Si (2.40 to 2.53 Å) and 16.7 Mn–Mn (2.80 Å) bonds per nm², for the two new faces together.", "The slab's two sides differ, so its energy and stress are their means, and any pair of numbers is in the order of the terminations.", "The slab is bare and stoichiometric. A learned potential (PET-OMat) chose its cut and starting positions, from which r²SCAN relaxed it, with its middle held. A reconstruction may have been missed, and no other thickness was tried.", "The remaining notes are on the crystal's structure and ground state.", "r²SCAN can give a metal moments that are too large, or that the real one lacks, and can choose the wrong order."], "values": {"mean_surface_energy_J_per_m2": 2.07, "work_function_eV": [4.08, 4.84], "mean_tensile_surface_stress_averaged_over_directions_N_per_m": 0.6, "outer_atoms_move_out_from_slab_middle_A": [{"Mn": -0.01}, {"Si": -0.01}], "moment_within_spheres_of_topmost_atoms_μB": [{"Mn": 3.13}, {"Mn": 3.07}], "their_moment_within_spheres_in_the_crystal_μB": [{"Mn": 2.19}, {"Mn": 2.19}]}, "structure": {"cell": {"a": 4.556}, "sites": [["Mn", "4a", 0.1109, 0.1109, 0.1109], ["Si", "4a", 0.4047, 0.4047, 0.4047]], "relaxed_in": "r²SCAN", "starting_structure": "a measured one from the Crystallography Open Database", "slab": {"atoms": 32, "thickness_A": 10.5, "surface_cell": {"a": 6.44, "b": 6.44, "gamma": 60.0}}}, "ground_state": {"method": "r²SCAN", "program": "dft", "energy_above_hull_meV_per_atom": 0, "magnetic_order": "ferromagnetic"}, "notes_on_the_results": {"notes": ["Another cut of this face gives 2.07 J/m², as the mean of its two sides."]}, "run_times": {"this_property": ["The learned potential PET-OMat, first guess at the structure, which DFT may not use (8 atoms): 10 s on 4 vCPUs (Intel Xeon).", "The learned potential PET-OMat, screening and relaxations of candidate slabs, 3 runs (at most 96 atoms): from 41 s (1 face) to 98 s (8 faces) on 16 vCPUs, summing to 3.3 min.", "r²SCAN relaxation in a fixed cell, 4 runs (spin-polarised, cell with vacuum): from 7.3 min (24 atoms, 64 k-points, 4 steps) to 2.2 h (64 atoms, 24 k-points, 15 steps) on 16 vCPUs, summing to 2.6 h.", "r²SCAN single point, 8 runs (spin-polarised): from 1.7 min (8 atoms, 2,160 k-points) to 78 min (64 atoms, 45 k-points, cell with vacuum) on 16 vCPUs (AMD EPYC), summing to 1.7 h.", "Together these used 71 vCPU-hours.", "These runs were for 4 cuts of its faces together."]}}